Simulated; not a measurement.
{"formula": "Sr2Au4ZnGa3", "space_group": "P-4m2", "property": "Bader charges", "method": {"name": "r²SCAN, with Bader's analysis of the density", "program": "our DFT code", "known_error": "In our tests on over 100 crystals, our DFT code's and VASP's mean charges of an element differed by 0.01 e in the median, and by about 0.3 e at most, in perchlorates, where our DFT code's match a calculation with all the electrons."}, "notes": ["Sites are numbered by element in the order of the structure's list, and are given only where an element's atoms differ by 0.05 e or more.", "A Bader charge is not an oxidation state: in a salt it's usually smaller, and in an alloy it also counts how the atoms share the space.", "Our own script averages the atoms' charges, and gives any maximum of the density on a bond between two like atoms of a non-metal or metalloid to those atoms.", "Electrons between the atoms, as in an electride, count as an atom's unless the density has a maximum there.", "The values leave out spin–orbit coupling."], "values": {"mean_charges_e": {"Sr": 1.45, "Au": -1.06, "Zn": 0.3, "Ga": 0.34}, "charges_of_unlike_sites_e": {"Au1": -0.89, "Au2": -0.89, "Au3": -1.22, "Ga1": 0.28, "Ga2": 0.37}, "mean_basin_volumes_Å3": {"Sr": 18.9, "Au": 27.2, "Zn": 15.9, "Ga": 16.9}}, "structure": {"cell": {"a": 4.538, "c": 10.364}, "sites": [["Sr", "2g", 0, 0.5, 0.2507], ["Au", "1a", 0, 0, 0], ["Au", "1b", 0.5, 0.5, 0], ["Au", "2g", 0, 0.5, 0.6263], ["Zn", "1c", 0.5, 0.5, 0.5], ["Ga", "1d", 0, 0, 0.5], ["Ga", "2g", 0, 0.5, 0.874]], "relaxed_in": "r²SCAN", "starting_structure": "a calculated one from the Alexandria database"}, "ground_state": {"method": "r²SCAN", "program": "our DFT code", "energy_above_hull_meV_per_atom": 0, "magnetic_order": "none"}, "run_times": {"this_property": ["Our DFT code, r²SCAN single point with Bader charges (10 atoms, 432 k-points): 48 s on 4 vCPUs (AMD EPYC)."]}}